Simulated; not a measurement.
{"formula": "InAlAs2", "space_group": "R3m", "property": "point defect", "of": {"defect": "Sn on In's site"}, "method": {"name": "r²SCAN+rVV10 supercell at one k-point, searched from several starting structures in PBEsol, corrected for its size, and set against HSE06's band edges", "program": "VASP 6.6.1, with our DFT code for the band edges and the permittivity, and pydefect 0.10.1 for the correction", "known_error": "Twenty donors' levels were 0.15 eV from measured ones on average, but the seven deeper than 0.1 eV were 0.4 off and the worst 1.4; formation energies were 0.5 eV off for Schottky and Frenkel pairs, nearly all in halides, and a like calculation of neutral oxygen vacancies was 0.8 eV off."}, "notes": ["Charges from +1 to −1 were calculated, in a supercell of 48 atoms whose images lie 11.0 Å apart. There, at one mean-value k-point, away from Γ, VASP relaxed eleven defect structures with PBEsol, and then, with r²SCAN+rVV10, the best at each charge that the defect held. A relaxation stops, often at its first step in the second functional, once it is predicted to gain under 4 meV more in the first or 8 meV in the second, and that gain is counted. One that runs out of steps may have up to 50 meV left. The size correction (after Kumagai and Oba) uses a static permittivity of 12.2.", "Only the nearest neighbours are listed, so longer bonds may be left out."], "caution": "The crystal's structure or ground state is in some doubt; see the notes after the results.", "values": {"host_band_gap_eV": 1.38, "stable_charges": [1, 0], "transition_levels": [{"charges": "+1/0", "above_valence_band_eV": 1.37, "below_conduction_band_eV": 0.01, "kind": "shallow donor"}], "formation_energy_with_fermi_level_at_valence_band_top_eV": {"+1": -0.59, "0": 0.78, "-1": 2.57}, "formation_energy_with_fermi_level_in_mid_gap_eV": 0.1, "growth_for_these_energies": {"favours_the_defect": "most", "chemical_potentials_from_elements_at_0_K_eV": {"Sn": -0.07, "In": -0.62}, "in_equilibrium_with": ["the phases into which the crystal would decompose, in its place", "solid AlAs from the Materials Project", "solid SnAs from the Materials Project"]}}, "structure": {"cell": {"a": 4.149, "c": 20.368}, "sites": [["In", "3a", 0, 0, 0], ["Al", "3a", 0, 0, 0.4989], ["As", "3a", 0, 0, 0.1293], ["As", "3a", 0, 0, 0.6186]], "relaxed_in": "r²SCAN+rVV10", "starting_structure": "a guess, made by putting other elements into another crystal's structure, and relaxing or resizing it with learned potentials"}, "ground_state": {"method": "r²SCAN+rVV10", "program": "our DFT code", "energy_above_hull_meV_per_atom": 25, "magnetic_order": "none"}, "notes_on_the_results": {"notes": ["Aligned by the mean electrostatic potential, HSE06's valence-band top lies 0.18 eV below r²SCAN+rVV10's, and its conduction-band bottom 0.11 eV above r²SCAN+rVV10's, whose gap is 1.09 eV with the supercell's settings. Unless it is said below, a deep level stays put while those edges move, so its depth changes by that edge's shift.", "The level (+1/0) is shallow: no deeper state of its electron was found by a search that began in PBEsol, and a hydrogen-like model with a calculated band mass of 0.097 free-electron masses binds it by under 0.01 eV. No negative state was found to be stable in the gap (though the crossing (+1/−1) lies only 0.20 eV inside the conduction band).", "At a charge of +1, it has 4 As at 2.58 to 2.64 Å, where In had 4 As at 2.59 to 2.63 Å.", "At a charge of −1 it or the atoms near it can rearrange, but the best such structure that was found misses being stable by 0.41 eV where it comes nearest: it has 3 As at 2.64 to 2.70 Å and 1 Al at 3.07 Å, where In had 4 As at 2.59 to 2.63 Å (of which 1 As is now 3.28 Å away), and lies 1.2 Å off the site.", "These energies put the crystal 24 meV per atom above its competing phases of other formulas, which is within the functional's error, so it is taken as level with them, which narrows the chemical potentials' range or fixes them.", "With the Fermi level less than 0.59 eV above the valence-band top its energy is below zero, so it would form until it had pushed the Fermi level back.", "The remaining notes are on the crystal's structure and ground state.", "The crystal lies 25 meV per atom above another structure of this formula, one from Alexandria in space group I-42d.", "At its size, the gap in r²SCAN+rVV10 is typically 20 to 40% too narrow, by our tests, and can be under half the real one."]}, "run_times": {"this_property": ["Our DFT code, r²SCAN single point, 2 runs (4 atoms): 5 s (108 k-points) and 5 s (392 k-points) on 4 vCPUs (AMD EPYC).", "Our DFT code, r²SCAN single point with band energies, 3 runs (4 atoms): from 5 s (108 k-points, bands at 68 k-points) to 6 s (196 k-points, bands at 4 k-points) on 4 vCPUs (AMD EPYC), summing to 17 s.", "Our DFT code, HSE06 single point with band energies (4 atoms, 196 k-points, bands at 1 k-point): 26 s on 16 vCPUs (AMD EPYC).", "Our DFT code, r²SCAN DFPT Γ-point phonons, permittivity and Born charges with their ground state (4 atoms, 256 k-points, 1,372-point k-mesh for the density and further k-points of its own for the field's response): 38 s on 16 vCPUs (AMD EPYC).", "pydefect, finite-size charge corrections, 13 runs: 2 s each on 4 vCPUs (Intel Xeon), summing to 26 s.", "Its runs, timed or not, include those on the perfect crystal, and any on an element, but not those behind its hull of competing phases."]}}